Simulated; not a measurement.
{"formula": "Nb3Au", "space_group": "Pm-3n", "property": "sound speeds, the Debye temperature, and rough estimates of the thermal conductivity", "method": {"name": "Christoffel's equation for sound, starting from the crystal as relaxed in SCAN", "program": "VASP 6.6.1", "run_in": "SCAN", "by_quantity": ["Debye temperature, longitudinal speed of sound, transverse speed of sound: SCAN, from the elastic constants"], "in_general": "The elastic constants, from strained cells in the ground state's own method, give the speeds and the Debye temperature. Cahill's model gives the conductivity of a glass, and Slack's formula a rough one for the crystal, with no scattering calculated and the anharmonicity guessed from Poisson's ratio. In our test on 51 measured crystals, with r²SCAN's elastic constants, Slack's was typically off by a factor of 2.6, either way. The ground state's own program gives the stresses. Our own scripts fit the elastic constants to them, and apply the published formulas."}, "structure": {"cell": {"a": 5.193}, "sites": [["Nb", "6c", 0.25, 0, 0.5], ["Au", "2a", 0, 0, 0]], "relaxed_in": "SCAN", "starting_structure": "a measured one from the Crystallography Open Database"}, "values": {"longitudinal_sound_speed_of_a_polycrystal_in_km/s": 5.11, "shear_sound_speed_of_a_polycrystal_in_km/s": 2.52, "Debye_mean_of_the_sound_speeds_in_km/s": 2.77, "highest_sound_speed_in_any_direction_in_km/s": 5.69, "lowest_sound_speed_in_any_direction_in_km/s": 2.07, "acoustic_impedance_of_a_polycrystal_in_MRayl": 57.6, "Debye_temperature_from_the_elastic_constants_in_K": 318, "least_lattice_thermal_conductivity_at_300_K_by_Cahill's_model_in_W/(m_K)": 0.76, "lattice_thermal_conductivity_at_300_K_by_Slack's_formula_in_W/(m_K)": null}, "notes_on_the_results": {"notes": ["Sound, from the elastic constants by VASP's SCAN: in a polycrystal 5.11 km/s lengthwise and 2.52 in shear, from a bulk modulus of 199 GPa, a shear modulus of 71.5 GPa and a density of 11.28 g/cm³. Its acoustic impedance is 57.6 MRayl.", "The three waves' speeds in km/s are 5.69, 2.07 and 2.07 along a. Over all directions they range from 2.07 to 5.69.", "Debye temperature: 318 K, from a mean speed of 2.77 km/s, which is over the single crystal's directions and weights the slowest waves most.", "Cahill's model gives 0.76 W/(m K) at 300 K for the conductivity that its lattice would have as a glass, which is roughly the least that it could have.", "In SCAN it is a metal, whose electrons carry and scatter heat, so Slack's estimate is left out."]}, "run_times": {"this_calculation": ["The learned potential PET-OMat, finite-difference Hessian to precondition DFT's relaxation, 3 runs (8 atoms): 1 to 8 s each on 4 vCPUs (AMD EPYC), summing to 16 s.", "VASP, SCAN relaxation in a fixed cell for the elastic constants, 2 runs (8 atoms, 13×13×13 k-mesh, spin-polarised): 1.9 h (5 steps) and 3.2 h (4 steps) on 32 vCPUs (AMD EPYC).", "VASP, SCAN relaxation in a fixed cell for the elastic constants (8 atoms, 13×13×13 k-mesh, spin-polarised, 1 step): 51 min on 16 vCPUs (AMD EPYC).", "Together these used 175 vCPU-hours."]}}